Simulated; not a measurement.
{"formula": "Ni8RhPt2", "space_group": "C2/m", "property": "orbital make-up of the electronic states", "method": {"name": "r²SCAN, with Löwdin's projections of the states", "program": "our DFT code", "known_error": "In our tests on 61 crystals, our DFT code and VASP agreed within 0.05 eV on a centre and 1 point on a share nine times in ten, but another choice of orbitals often changes a share by 10 to 60% of itself, and typically moves a centre by 0.1 eV, or by 0.3 for an early metal's d and 0.7 for a metal's p."}, "notes": ["Our DFT code projects the states on free atoms' orbitals, made orthogonal by Löwdin's method, and our own script averages over energy, so counts and shares are approximate.", "A shell's centre is the mean energy of the middle 80% of its filled states, over all its element's atoms, and its marks are the means around their 10% and 90% points. Its count includes its share of the bonds, so a formally empty shell has one too.", "Energies are from the Fermi level, and states are counted down to −12 eV. A shell may have gaps between its marks, so its centre is a mean and needn't be a level. Weight in a distant band can pull a mark far out, and the centre too.", "Densities of states are of both spins, and are converged to about 5%, except beside narrow peaks and in dips. Those at the Fermi level are averaged over about 0.1 eV, so beside a steep edge they take in its tail.", "The rest of the states lies in shells that aren't named, such as most elements' outer s, or in no orbital, as between the atoms. Most metals' empty p shells aren't projected on, so their neighbours' counts and shares take in part of that weight.", "These states are calculated without spin–orbit coupling, which would split Pt 5d.", "The remaining notes are on the crystal's structure and ground state.", "The magnetic orders were compared without spin–orbit coupling, which is strong on Rh, and can change which is lowest.", "r²SCAN can give a metal moments that are too large, or that the real one lacks, and can choose the wrong order."], "values": {"filled_shells": {"Ni 3d": {"electrons_per_atom": 8.8, "centre_eV": -2.25, "lower_mark_eV": -4.4, "upper_mark_eV": -0.7}, "Rh 4d": {"electrons_per_atom": 8.4, "centre_eV": -3.15, "lower_mark_eV": -5.2, "upper_mark_eV": -0.8}, "Pt 5d": {"electrons_per_atom": 9.0, "centre_eV": -3.99, "lower_mark_eV": -6.1, "upper_mark_eV": -1.0}}, "states_at_the_fermi_level_per_eV_per_atom": 1.1, "mean_states_per_eV_per_atom_in_ranges_from_the_fermi_level": {"−1.5 to 0 eV": 1.66, "−0.3 to 0 eV": 0.98, "0 to 0.3 eV": 1.14, "0 to 1.5 eV": 0.69}, "shares_at_the_fermi_level_percent": {"Ni 3d": 78, "Pt 5d": 8, "Rh 4d": 7, "the rest": 7}, "states_at_the_fermi_level_per_eV_per_atom_of_its_element": {"Ni 3d": 1.18, "Rh 4d": 0.84, "Pt 5d": 0.5}}, "structure": {"cell": {"a": 13.017, "b": 3.636, "c": 5.729, "beta": 105.62}, "sites": [["Ni", "4i", 0.0862, 0, 0.4533], ["Ni", "4i", 0.1791, 0, 0.9104], ["Ni", "4i", 0.3656, 0, 0.8243], ["Ni", "4i", 0.4581, 0, 0.2749], ["Rh", "2a", 0, 0, 0], ["Pt", "4i", 0.2767, 0, 0.3554]], "relaxed_in": "r²SCAN", "starting_structure": "a calculated one from the Alexandria database"}, "ground_state": {"method": "r²SCAN", "program": "our DFT code", "energy_above_hull_meV_per_atom": 18, "magnetic_order": "ferromagnetic"}, "notes_on_the_results": {"notes": ["Within 1.5 eV of the Fermi level the density of states, per eV and atom and averaged over about 0.1 eV, is highest (2.55) at the lower end of that range. Within 1.5 eV of the Fermi level it is lowest (0.28) at +1.25 eV."]}, "run_times": {"this_property": ["Our DFT code, r²SCAN single point with density of states (11 atoms, 700 k-points, 4,332-point k-mesh for the density of states, spin-polarised): 4.6 min on 16 vCPUs (Intel Xeon)."]}}